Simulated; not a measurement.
{"formula": "MgFeCr4O8", "space_group": "Cm", "property": "lattice thermal conductivity", "of": {"temperature_K": 600}, "method": {"name": "the phonons' Boltzmann equation with three-phonon, four-phonon and isotope scattering but none by spins, and wave-like tunnelling between branches, on forces from r²SCAN+U", "program": "The DFT code, phono3py 4.13 and FourPhonon 1.3, with our own scripts for the force constants", "known_error": "In our test of r²SCAN near 300 K on 44 crystals that are bonded in three dimensions, it lay typically 13% above single crystals' measured values and 50% above polycrystals', and one in ten was off by a factor of 2. None of those was a metal or a magnet, or held hydrogen."}, "notes": ["The crystal is taken as perfectly ordered, and any mixing of its elements on one kind of site, as in a solid solution, would usually lower the conductivity, and greatly if their masses differ widely.", "The conductivity is a mean over directions, for the perfect lattice as it is at 0 K, whether or not that survives to this temperature.", "The force constants were fitted to the forces in 142 randomly displaced supercells, with Born charges found by perturbation theory with PBEsol+U, on the crystal as relaxed in that, with a U of 2.8 eV on Cr and 3.5 eV on Fe.", "The forces are those of the ferrimagnetic state that was calculated, at 0 K. Heat that the spins carry is left out, and so is their scattering of phonons. That scattering would lower the lattice's part, above all where the spins are disordered. In our test at 300 K, MnF₂, MnO and MnTe, and NiO and Fe₂O₃ with a U, came out at 0.7 to 1.4 times their measured conductivities, but Cr₂O₃ at 3.4 times.", "The strongest bonds set the cubic forces' share, which says little of a loosely held atom.", "The carriers' medians are weighted by the heat that each mode carries, and that of the free path needn't be the product of the other two. These medians follow whichever modes still carry the heat, so more scattering can raise them.", "Branches are counted from the lowest at each wavevector.", "The phonons' mesh has 630 wavevectors, and a listed mode's share of the heat is that of all its equivalent wavevectors together. The modes nearest Γ also stand for the longer waves that the mesh misses, so their shares, and those of the lowest frequencies, depend on the mesh. The four-phonon rates are sampled at random, so the lifetime and share of a mode that is scattered mostly that way can be far off.", "Tunnelling between branches is in the conductivity, and is left out of the shares of the heat and of the medians.", "An element's sites are numbered in the order in which the structure lists them.", "The heat capacity and the diffusivity too are the vibrations' alone.", "Wavevectors q are in the reciprocal axes of the conventional cell.", "The remaining notes are on the crystal's structure and ground state.", "In our tests on oxides, the gap in r²SCAN with a U missed measured ones by 0.5 eV on average, and was about as often too wide as too narrow.", "r²SCAN+U can choose the wrong magnetic order, or give one to a crystal that really has none.", "With a U, an order of the d orbitals can distort a crystal far more than it really does."], "caution": "The crystal's structure or ground state is in some doubt; see the notes after the results.", "structure": {"cell": {"a": 10.237, "b": 5.92, "c": 5.873, "beta": 124.46}, "sites": [["Mg", "2a", 0, 0, 0], ["Fe", "2a", 0.2491, 0, 0.7506], ["Cr", "2a", 0.6253, 0, 0.3752], ["Cr", "2a", 0.6247, 0, 0.8755], ["Cr", "4b", 0.3741, 0.2502, 0.3749], ["O", "2a", 0.3888, 0, 0.1626], ["O", "2a", 0.3892, 0, 0.616], ["O", "2a", 0.8613, 0, 0.1341], ["O", "2a", 0.8624, 0, 0.5922], ["O", "4b", 0.1098, 0.2729, 0.611], ["O", "4b", 0.137, 0.2706, 0.1373]], "relaxed_in": "r²SCAN+U (U = 2.5 eV on Fe and 1 eV on Cr)", "starting_structure": "a calculated one from the Materials Project"}, "values": {"conductivity_W_per_m_K": 9.4, "conductivity_by_axis_W_per_m_K": {"a": 9.2, "b": 9.3, "c": 9.5}, "isotopically_pure_conductivity_W_per_m_K": 9.5, "conductivity_in_100_nm_grains_W_per_m_K": 5.6, "conductivity_by_axis_within_one_100_nm_grain_W_per_m_K": {"a": 5.4, "b": 5.6, "c": 5.5}, "frequency_below_which_heat_is_carried_in_100_nm_grains_cm-1": {"50%": 94, "90%": 325}, "percent_of_heat_by_the_lowest_three_branches_in_100_nm_grains": 70, "lattice_thermal_diffusivity_mm2_per_s": 2.6, "isochoric_heat_capacity_MJ_per_m3_K": 3.62, "heat_carriers": {"median_free_path_nm": 70, "median_speed_km_per_s": 4.0, "median_lifetime_ps": 14, "percent_of_heat_capacity_that_carries_half_the_heat": 0.38}, "frequency_below_which_heat_is_carried_cm-1": {"50%": 70, "90%": 243}, "percent_of_heat_by_frequency_cm-1": {"0 to 50": 26, "50 to 100": 44, "100 to 150": 12, "150 to 200": 4, "200 to 250": 5, "250 to 300": 3, "300 to 350": 2, "over 350": 5}, "percent_of_heat_by_branch": {"1": 21, "2": 38, "3": 23, "4": 1, "5": 1, "6": 1, "7 to 42": 14}, "modes_that_carry_the_most_heat": [{"branch": 2, "at": "q = (0, 1/7, 0)", "equivalent_wavevectors": 2, "frequency_cm-1": 36, "speed_km_per_s": 4.4, "lifetime_ps": 91, "percent_of_heat": 3.7}, {"branch": 3, "at": "q = (0, 1/7, 0)", "equivalent_wavevectors": 2, "frequency_cm-1": 65, "speed_km_per_s": 7.9, "lifetime_ps": 27, "percent_of_heat": 3.5}, {"branch": 3, "at": "q = (0, 0, 1/9)", "equivalent_wavevectors": 2, "frequency_cm-1": 63, "speed_km_per_s": 8.1, "lifetime_ps": 29, "percent_of_heat": 3.2}, {"branch": 3, "at": "q = (1/5, 0, −1/9)", "equivalent_wavevectors": 2, "frequency_cm-1": 57, "speed_km_per_s": 7.8, "lifetime_ps": 32, "percent_of_heat": 3.2}, {"branch": 2, "at": "q = (1/5, 1/7, −1/9)", "equivalent_wavevectors": 4, "frequency_cm-1": 47, "speed_km_per_s": 4.2, "lifetime_ps": 44, "percent_of_heat": 2.6}, {"branch": 2, "at": "q = (1/5, 0, −1/9)", "equivalent_wavevectors": 2, "frequency_cm-1": 28, "speed_km_per_s": 4.0, "lifetime_ps": 92, "percent_of_heat": 2.5}, {"branch": 2, "at": "q = (0, 1/7, 1/9)", "equivalent_wavevectors": 4, "frequency_cm-1": 48, "speed_km_per_s": 4.3, "lifetime_ps": 39, "percent_of_heat": 2.4}, {"branch": 1, "at": "q = (1/5, 0, 0)", "equivalent_wavevectors": 2, "frequency_cm-1": 36, "speed_km_per_s": 4.4, "lifetime_ps": 68, "percent_of_heat": 2.3}], "heat_capacity_weighted_anharmonic_linewidth_percent_of_frequency": 1.6, "cubic_forces_at_classical_thermal_displacements_percent_of_harmonic": 21, "four_phonon_percent_of_heat_carrying_phonons_scattering": 15, "tunnelling_percent_of_conductivity": 5}, "ground_state": {"method": "r²SCAN+U", "program": "dft", "energy_above_hull_meV_per_atom": 2, "magnetic_order": "ferrimagnetic", "kind_of_order_is_decided_in_this_method": false}, "notes_on_the_results": {"notes": ["The conductivity would be 20% higher without four-phonon scattering, and 1% lower in the relaxation-time approximation.", "Our own correction for the longest sound waves, which phono3py's mesh samples poorly, gives 17% of the conductivity.", "The grains' walls are taken to scatter every phonon. The conductivity in grains includes 0.49 W/(m K) of tunnelling, which was calculated again with the walls' scattering added to the modes' widths. The values by axis within one grain include tunnelling.", "Tunnelling isn't calculated again for the mean values without four-phonon scattering and with one isotope of each element, but is held at 0.49 W/(m K).", "By the fitted force constants, the lowest optical mode at Γ is 152 cm⁻¹, moving the atoms mostly along b, with 76% of its kinetic energy on Fe, 14% on Cr (13% on Cr3) and 11% on O; and the lowest mode of the waves that double the cell, at q = (1/2, 1/2, 0), is 94 cm⁻¹, moving the atoms mostly along c, with 42% of its kinetic energy on Cr (16% on Cr3 and 14% on Cr2), 32% on Fe and 25% on O. A mode can be low because its atoms are heavy, so these shares needn't show which atom is held most loosely.", "A separate calculation of its harmonic spectrum, by frozen waves, found no imaginary mode at its own wavevectors.", "The remaining notes are on the crystal's structure and ground state.", "The crystal's structure is within 0.1 Å of space group F-43m.", "The crystal's relaxation began in space group F-43m with 14 atoms in the primitive cell, and didn't keep that symmetry.", "The magnetic order is undecided, since the lowest states are too close to rank with confidence.", "The gap depends on the order: in r²SCAN+U and on the same k-points, another state, with opposed spins and no net moment, has a gap that is 0.25 eV wider.", "The magnetic order is in doubt, since the runs that ranked the orders may have filled the orbitals differently."]}, "run_times": {"this_property": ["Drawing of randomly displaced supercells: 3 s on 4 vCPUs (AMD EPYC).", "r²SCAN+U single point, 132 runs (spin-polarised): from 15 s (42 atoms, 2×2×2 k-mesh) to 2.2 min (56 atoms, 2×2×2 k-mesh) on 16 vCPUs, summing to 76 min.", "r²SCAN+U single point, 14 runs (42 atoms, spin-polarised): from 23 s (4 k-points) to 56 s (6 k-points) on 4 vCPUs (AMD EPYC), summing to 10 min.", "PBEsol+U single point, 4 runs (14 atoms, spin-polarised): from 8 s (48 k-points, light settings) to 29 s (4×4×4 k-mesh) on 4 vCPUs, summing to 79 s.", "PBEsol+U search for the lowest filling of the orbitals, 2 runs (14 atoms, 16 k-points, spin-polarised, light settings): 4 to 58 s each on 4 vCPUs.", "PBEsol+U relaxation (14 atoms, 4×4×4 k-mesh, spin-polarised, 6 steps): 30 s on 4 vCPUs (Intel Xeon 6975P-C).", "PBEsol+U relaxation (14 atoms, 294 k-points, spin-polarised, 2 steps): 19 s on 16 vCPUs (AMD EPYC).", "PBEsol+U single point with band energies, 3 runs (14 atoms, 294 k-points, spin-polarised): from 43 s (bands at 15 k-points) to 61 s (bands at 136 k-points) on 4 vCPUs, summing to 2.7 min.", "PBEsol+U DFPT permittivity and Born charges with their ground state (14 atoms, 5×5×5 k-mesh, spin-polarised): 25 min on 4 vCPUs (Intel Xeon Platinum 8259CL).", "phono3py and FourPhonon, phonon Boltzmann transport with three-phonon scattering and randomly sampled four-phonon processes, after a fit of force constants to given forces (14 atoms, 630 three-phonon q-points): 14 min on 16 vCPUs (AMD EPYC).", "Together these used 27 vCPU-hours."]}}